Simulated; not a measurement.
{"formula": "Dy2Ti3Si4", "space_group": "P4_12_12", "property": "optical response and colour of a metal", "method": {"name": "r²SCAN", "program": "our DFT code", "known_error": "In our tests on 21 metals, its reflectance near 633 nm missed the measured one by 4 percentage points in the median, but by 19 to 28 in copper, TiN and AuAl₂, and in an earlier test by 38 in VN."}, "notes": ["The spectrum is that of independent particles, without local fields or spin–orbit coupling. The free electrons' damping isn't calculated, but taken as 0.1 eV. The transitions between bands are smeared by 0.1 eV, and their lifetimes, which would smooth peaks and dips, are left out.", "A reflectance is a flat surface's at normal incidence, and the colour is that of its mirror reflection in daylight. They and ε are means over polarisations. The film is free-standing and has that mean ε, and the sunlight is AM1.5G. The sphere is far smaller than the wavelength, and a value for a range is a mean over photon energy.", "These are the figures of the magnetic order that is given, and can change much with that order. The plasma energy and colour can be far off if the moments are false. The 4f electrons of Dy are held in the core, so every transition from or to them is missing.", "The lowest plasmon is taken as the first energy at which ε₁ rises through zero with an ε₂ under 2, or under 5 if that zero is sharp. The strongest peak of energy loss can lie far higher. Over 8 eV ε₁ often grazes zero, so the plasmon can be many eV wide, and another zero could have counted. Its energy hasn't been tested against measurement.", "The remaining notes are on the crystal's structure and ground state.", "Dy is calculated as trivalent, with its 4f electrons held in the core, so their moment and levels are left out. Its PAW file is pslibrary's, regenerated with an added f projector that was set by agreement with VASP.", "r²SCAN can give a metal moments that are too large, or that the real one lacks, and can choose the wrong order."], "structure": {"cell": {"a": 7.044, "c": 12.929}, "sites": [["Dy", "8b", 0.0007, 0.3405, 0.0338], ["Ti", "4a", 0.6718, 0.6718, 0], ["Ti", "8b", -0.0082, 0.8469, 0.124], ["Si", "8b", 0.0475, 0.7096, 0.9357], ["Si", "8b", 0.1299, 0.204, 0.8162]], "relaxed_in": "r²SCAN", "starting_structure": "a measured one from the Crystallography Open Database"}, "values": {"unscreened_plasma_energy_of_free_electrons_eV": 1.72, "least_unscreened_plasma_energy_over_polarisations_eV": 1.31, "polarisation_of_plasmon_and_onset": "across c", "lowest_plasmon_eV": 17.07, "interband_onset_eV": null, "reflectance_percent": {"450 nm": 44, "550 nm": 47, "633 nm": 47, "650 nm": 47}, "permittivity_at_633_nm": {"ε1": 4.9, "ε2": 17}, "interband_ε2": {"0.5 eV": 67, "0.75 eV": 42, "1 eV": 25, "1.25 eV": 18, "1.5 eV": 19, "2 eV": 17, "3 eV": 13, "5 eV": 11}, "colour_CIELAB": {"L*": 74, "a*": -1, "b*": 3, "C*": 3}, "sunlight_absorbed_by_an_opaque_piece_percent": 50, "daylight_through_a_10_nm_film_percent": 27, "width_of_hyperbolic_range_eV": 0.0, "absorption_of_a_small_sphere_in_water_um2_per_um3": {"400 to 700 nm": 15, "700 to 1350 nm": 6.2}, "mean_interband_ε2_from_800_to_2500_nm": 31}, "ground_state": {"method": "r²SCAN", "program": "our DFT code", "energy_above_hull_meV_per_atom": 0, "magnetic_order_without_4f_moments": "ferromagnetic"}, "notes_on_the_results": {"notes": ["The free electrons' plasma energy is 1.72 eV (1.9 across c and 1.3 along c). The plasmon is given for light polarised across c, where the crystal conducts best. That polarisation's ε₁ first rises through zero at 0.34 eV, but with an ε₂ of 93 that is too damped to count as a plasmon. The lowest zero that is sharp, or has little loss, is the plasmon at 17.07 eV.", "For light polarised across c, the ε₂ of the transitions between bands is already over 1 at 0.3 eV, the lowest energy that is looked at, so no onset is given. A clear window, in which it stays under 1 just above the plasmon, is looked for only where the plasmon lies under 5 eV.", "The absorption of a small sphere of it in water has no strong, clear peak between 0.5 and 5 eV, but rises to 41 μm² per μm³ by 5 eV. The sphere's plasmon needs ε₁ near −3.5 and a small ε₂.", "From 0.41 eV to 0.59 eV, ε₁ is negative for one polarisation and positive for another, and that is the widest of several such stretches. But to count as hyperbolic it has to be larger in size than ε₂ in both, and no such range is 0.05 eV wide. Within that stretch it comes nearest at 0.56 eV, where ε is −3.4 + 58i across c and 4.4 + 72i along c."]}, "run_times": {"this_property": ["Our DFT code, r²SCAN single point with independent-particle optics (36 atoms, 144 k-points, 287 empty bands, k·p interpolation between the k-points, spin-polarised): 1.8 h on 16 vCPUs (AMD EPYC)."]}}